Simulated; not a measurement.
{"formula": "Tl2Hg3Se4", "space_group": "C2/c", "property": "relaxed structure and ground state", "method": {"name": "MS2", "program": "VASP 6.6.1", "in_general": "The crystal is relaxed with density functional theory in VASP, a plane-wave PAW code, using MS2, a meta-GGA functional, with spin. DFT starts from a learned potential's guess (PET-MAD or PET-OMat) where that lies near the starting structure, and from the starting structure too where the guess goes far. A few collinear magnetic orders are tried wherever a moment survives, and the relaxation keeps the starting symmetry unless such an order lowers it. All this is at 0 K, for perfectly ordered crystals, without zero-point energy, spin–orbit coupling, a Hubbard U or long-range dispersion forces. VASP gives the energies, forces and stresses, and our own optimiser moves the atoms and the cell, with the stress corrected for the finite cutoff. In our tests, runs on one structure settled in states up to 0.17 eV per atom apart, and volumes were up to 8% too small.", "caveats": ["Spin–orbit coupling, which is left out, may narrow this gap. In our tests on 202 insulators with thallium, pooled over methods from PBE and r²SCAN to hybrids and G₀W₀, it took 0.15 eV off the gap in the median, and up to 1.0."]}, "structure": {"cell": {"a": 12.064, "b": 6.94, "c": 13.368, "beta": 116.36}, "sites": [["Tl", "8f", 0.1665, 0.0877, 0.0479], ["Hg", "4e", 0, 0.1357, 0.25], ["Hg", "8f", 0.0553, 0.3798, 0.6531], ["Se", "8f", 0.0979, 0.3574, 0.4326], ["Se", "8f", 0.1826, 0.102, 0.7611]], "relaxed_in": "MS2", "starting_structure": "a measured one from the Crystallography Open Database", "before_relaxation": {"space_group": "C2/c", "cell": {"a": 11.977, "b": 6.926, "c": 13.203, "beta": 116.36}, "sites": [["Tl", "8f", 0.1648, 0.0865, 0.0456], ["Hg", "4e", 0, 0.1338, 0.25], ["Hg", "8f", 0.0625, 0.3835, 0.6529], ["Se", "8f", 0.0972, 0.3621, 0.4309], ["Se", "8f", 0.1828, 0.1018, 0.7631]]}}, "values": {"volume_Å3_per_atom": 27.86, "density_g_per_cm3": 8.79, "formation_energy_eV_per_atom": -0.245, "band_gap_eV": 1.32, "least_direct_gap_eV": 1.41, "magnetic_order": "none"}, "measured": ["Measured at an unlisted temperature: a = 11.977 Å, b = 6.926 Å, c = 13.203 Å and β = 116.36° (Johnsen et al., Chemistry of Materials, 2011; COD 4000818). The relaxed volume is 2.2% larger. In the measured cell, the relaxed fractional coordinates put every atom within 0.10 Å of its measured place."], "notes_on_the_results": {"notes": ["Relaxed Tl₂Hg₃Se₄: space group C2/c, 18 atoms in the primitive cell, 27.86 Å³ per atom, 8.79 g/cm³", "Neighbours: Tl has 4 Se at 3.07 to 3.39 Å, 1 Hg at 3.48 Å and 1 Tl at 3.61 Å [TlSe₄, all to one side, with angles of 67 to 155°; 1 more Se at 3.81 Å]. Hg1 has 4 Se (2 at 2.68 and 2 at 2.70 Å) [HgSe₄ tetrahedron, angles 105 to 115°]. Hg2 has 4 Se (2 at 2.49, 1 at 3.21 and 1 at 3.24 Å, the nearest two 168° apart), 1 Hg at 3.40 Å and 1 Tl at 3.48 Å [HgSe₄, with angles of 80 to 168°]. Se1 has 3 Hg (1 at 2.49, 1 at 2.68 and 1 at 3.21 Å, the nearest two 94° apart) and 2 Tl at 3.17 and 3.39 Å. Se2 has 3 Hg (1 at 2.49, 1 at 2.70 and 1 at 3.24 Å, the nearest two 99° apart) and 2 Tl at 3.07 and 3.22 Å.", "Formation energy: −0.245 eV per atom, from hcp Tl (space group P6_3/mmc), solid Hg (space group R-3m) and trigonal Se (space group P3_121).", "Magnetism: no moments survive from a start with parallel spins.", "Band gap (MS2): 1.32 eV, indirect, from a point near k = (0.86, 0.34, −0.31) to Γ. The least direct gap is 1.41 eV, at Γ. Spin–orbit coupling, which is left out, may narrow this gap. In our tests on 202 insulators with thallium, pooled over methods from PBE and r²SCAN to hybrids and G₀W₀, it took 0.15 eV off the gap in the median, and up to 1.0. Here k is in the reciprocal axes of the conventional cell."]}, "run_times": {"this_calculation": ["VASP, MS2 single point (18 atoms, 15 k-points, spin-polarised, light settings): 3.8 min on 16 vCPUs (Intel Xeon).", "The learned potential PET-OMat, finite-difference Hessian to precondition DFT's relaxation, 2 runs (18 atoms): 9 to 14 s each on 4 vCPUs.", "VASP, MS2 relaxation, 2 runs (18 atoms): 17 min (15 k-points, 6 steps) and 20 min (50 k-points, 3 steps) on 16 vCPUs (AMD EPYC).", "VASP, MS2 single point with band energies (18 atoms, 24 k-points, bands at 111 k-points): 35 min on 16 vCPUs (AMD EPYC).", "Together these used 20 vCPU-hours."]}}